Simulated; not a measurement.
{"material": "amorphous Ge₄₃Si₂₁S₃₆", "family": "infrared chalcogenide glasses", "design": {"base": "Ge", "second": "Si", "second_percent": 21, "third": "S", "third_percent": 36, "fourth": null, "fourth_percent": 0}, "nominal_atomic_percent": {"Ge": 43.0, "S": 36.0, "Si": 21.0}, "method": "One cell of this glass, which learned potentials quenched from the melt and DFT then relaxed. One cell's values scatter about the glass's. The melts were cooled under a load, which was chosen to bring six trial glasses near their measured densities. So fast a quench leaves more disorder than a real glass has, and the composition may really crystallise or unmix. The cells were relaxed in r²SCAN+rVV10 at one k-point, without spin, first by VASP and then more tightly by our DFT code, which moved this cell's atoms by up to 0.03 Å. The density, the neighbours, the spectrum and HSE06's levels are our DFT code's, of the cells as it left them. The moduli, the formation energy and any dielectric constant are VASP's, of the cells as VASP had left them. A cell counts as relaxed if no force is over 0.15 eV/Å. A learned potential proposes how the ions follow a strain or a field, and directions in which it slides are pinned. That can leave one cell's modulus a fifth too high. The moduli are Voigt's averages, an upper bound. Neighbours are counted within 0.4 Å of the sum of their covalent radii but not across four-membered rings, and their means are over the atoms. The mean bond length averages each kind of bond's median. The formation energy is from the elements' crystals and molecules, whose runs had their own cutoff and k-meshes, with no correction. The electrons' responses are plain r²SCAN's. The spectrum is our DFT code's, of independent electrons on a 2×2×2 mesh, with the empty bands raised by HSE06's shift. Tauc's line is fitted where α is 100,000 to 400,000 per cm. The index is at 1550 nm, from that spectrum alone. The index leaves out the defects' absorption, below the Tauc gap or under 0.25 eV in r²SCAN. From that cut up to the foot of the range of Tauc's fit, or to 0.2 eV above the cut if that is higher, ε₂ is capped by a curve of Tauc's form, (1 − cut/E)², which is scaled to meet the spectrum there, so that ε₂ falls to zero with no step. That shape is a choice. The cut, and the share of ε₂ that the cap keeps, are the whole glass's. A nearly gapless cell's index can be a fifth from the others'. In plain r²SCAN this cell's gap is 0.28 eV at Γ, but 0.04 eV on the spectrum's mesh, so a gap at Γ overstates its band gap.", "check_against_measurements": {"summary": "Against measurements on chalcogenide films and glasses, this method's mean error, and its root-mean-square error in a change, were: density 3% low and 4% (32 cases, and 1 with no value); Young's modulus 14% low and 20% (32 cases); index 7% high and 11% (18 cases); dielectric constant κ 4% high and 24% (8 cases, and 2 with no value); Tauc gap 22% low and 29% (27 cases). Over amorphous materials of all sorts, they were 1% high and 2% for 50 bond lengths, and 1% high and 13% for 53 coordination numbers. Between like materials the Tauc gap did no better than predicting no change. There were too few cases to judge dielectric constant κ. No formation energy or thermal conductivity was compared. The check didn't have the cap on the spectrum, or our DFT code's relaxation, spectra and levels, so the errors with those are untested.", "properties": {"density": {"bar": "met", "least_change_taken_as_resolved": "10%"}, "Young's modulus": {"bar": "missed, with an error in a change of 20%, against a bar of 13% and 44% for predicting no change", "least_change_taken_as_resolved": "22%"}, "refractive index": {"bar": "missed, with an error in a change of 11%, against a bar of 3.5% and 22% for predicting no change", "least_change_taken_as_resolved": "13%"}, "mean bond length": {"bar": "missed, with an error in a change of 2.7% among films, against a bar of 2% and 22% for predicting no change", "least_change_taken_as_resolved": "4%"}, "mean coordination number": {"bar": "missed, with an error in a change of 13% (15% among films), against a bar of 10% and 69% for predicting no change", "least_change_taken_as_resolved": "17%"}}, "failed": {"Tauc gap, between like materials": "an error in a change of 29%, against a bar of 9% and 24% for predicting no change"}}, "atoms_in_the_cell": {"Ge": 43, "S": 36, "Si": 21}, "density_g_per_cm3": 3.335, "youngs_modulus_gpa": null, "mean_coordination": 3.22, "mean_bond_length_angstrom": 2.342, "formation_energy_ev_per_atom": -0.145, "refractive_index": 3.123, "tauc_gap_ev": null, "bulk_modulus_gpa": null, "shear_modulus_gpa": null, "hse06_gap_between_levels_at_gamma_ev": 0.47, "failures": ["It gave no response to a field. As VASP had left it, its gap in r²SCAN is under 0.25 eV, which is too narrow for a finite field."], "structure_from_the_learned_potential": {"cubic_cell_side_angstrom": 13.498, "positions_angstrom": {"Ge": [[12.418, 6.032, 12.457], [12.214, 11.829, 8.508], [8.655, 5.97, 10.727], [13.189, 2.007, 9.569], [3.067, 6.889, 11.007], [3.632, 8.204, 5.879], [10.859, 7.061, 0.603], [8.108, 10.939, 10.759], [6.053, 12.218, 10.516], [4.43, 10.461, 9.829], [9.942, 3.546, 7.496], [2.02, 10.682, 9.978], [12.839, 7.352, 10.409], [7.993, 9.616, 12.911], [13.352, 0.44, 11.565], [11.571, 8.9, 2.244], [10.273, 3.362, 0.102], [10.911, 8.714, 10.784], [6.293, 5.122, 11.002], [11.556, 3.898, 9.394], [9.344, 7.671, 12.298], [10.075, 12.851, 1.12], [1.494, 6.454, 2.169], [1.286, 8.617, 11.174], [0.733, 4.949, 0.192], [11.613, 10.438, 12.269], [10.589, 4.622, 11.498], [10.055, 10.444, 0.654], [5.122, 9.481, 7.645], [6.022, 0.601, 6.503], [9.29, 9.42, 9.159], [2.922, 4.574, 12.24], [8.428, 7.18, 8.498], [9.143, 1.065, 13.165], [9.415, 13.04, 11.193], [12.956, 5.781, 8.475], [0.413, 10.134, 12.953], [10.069, 1.122, 7.347], [10.679, 10.325, 7.448], [12.059, 8.731, 5.943], [9.933, 5.174, 1.864], [11.697, 12.36, 10.846], [12.652, 3.109, 0.948]], "S": [[1.763, 3.639, 10.34], [6.291, 4.537, 3.038], [10.343, 11.427, 4.184], [1.652, 11.382, 6.047], [7.069, 0.682, 0.519], [4.346, 3.407, 7.832], [11.197, 6.698, 7.066], [6.931, 2.815, 11.385], [4.476, 8.554, 0.759], [8.771, 1.058, 4.274], [12.463, 2.91, 3.221], [13.112, 6.395, 3.649], [5.992, 0.525, 8.968], [4.543, 12.047, 0.347], [6.402, 5.934, 13.242], [2.839, 6.522, 8.719], [0.253, 9.506, 1.599], [7.634, 3.596, 7.925], [4.057, 1.284, 12.104], [0.393, 8.705, 7.434], [4.653, 9.571, 3.945], [5.141, 11.914, 6.152], [8.546, 6.08, 5.211], [9.346, 1.209, 9.574], [7.477, 7.889, 2.551], [6.083, 7.662, 8.963], [1.84, 0.64, 1.252], [7.724, 9.679, 5.757], [2.304, 0.575, 8.16], [2.882, 1.238, 5.037], [13.139, 0.734, 5.788], [6.978, 11.84, 2.982], [2.927, 4.861, 3.259], [5.112, 6.437, 5.685], [1.298, 3.777, 6.965], [12.273, 12.959, 1.655]], "Si": [[2.931, 13.259, 13.126], [1.591, 13.483, 6.222], [9.18, 11.297, 5.955], [8.36, 0.008, 6.134], [10.425, 5.162, 5.674], [0.755, 10.726, 7.937], [5.047, 8.311, 10.795], [1.413, 12.117, 11.818], [12.335, 0.537, 7.756], [5.332, 7.925, 2.619], [6.095, 8.034, 12.907], [8.975, 12.728, 3.209], [6.279, 10.827, 4.714], [2.821, 2.272, 6.911], [7.977, 5.842, 3.126], [5.635, 13.432, 12.616], [11.652, 4.848, 3.575], [4.71, 5.89, 3.65], [13.337, 0.882, 0.457], [2.576, 4.457, 8.558], [7.394, 2.152, 9.475]]}}, "structure_relaxed_by_dft": {"cubic_cell_side_angstrom": 13.432, "positions_angstrom": {"Ge": [[12.369, 5.992, 12.311], [12.144, 11.703, 8.47], [8.56, 5.941, 10.681], [12.984, 1.947, 9.57], [3.073, 6.997, 10.874], [3.629, 8.176, 5.889], [10.876, 7.018, 0.651], [8.105, 10.902, 10.769], [6.086, 12.205, 10.542], [4.538, 10.454, 9.742], [9.908, 3.53, 7.468], [2.091, 10.639, 9.796], [12.814, 7.305, 10.295], [8.021, 9.582, 12.919], [13.346, 0.415, 11.491], [11.595, 8.866, 2.255], [10.226, 3.31, 0.158], [10.85, 8.614, 10.698], [6.007, 5.033, 11.192], [11.529, 3.955, 9.367], [9.316, 7.571, 12.282], [10.044, 12.709, 1.186], [1.535, 6.391, 2.198], [1.28, 8.632, 11.03], [0.749, 4.956, 0.164], [11.595, 10.325, 12.219], [10.488, 4.562, 11.485], [10.077, 10.315, 0.711], [5.271, 9.38, 7.552], [5.914, 0.649, 6.512], [9.162, 9.33, 9.158], [3.077, 4.725, 11.996], [8.363, 7.089, 8.402], [9.16, 1.008, 13.175], [9.404, 12.984, 11.164], [13.02, 5.746, 8.378], [0.48, 10.075, 12.863], [9.976, 1.114, 7.395], [10.572, 10.2, 7.458], [11.888, 8.631, 5.873], [9.938, 5.119, 1.881], [11.667, 12.278, 10.819], [12.627, 3.076, 0.912]], "S": [[1.861, 3.712, 10.233], [6.359, 4.484, 3.078], [10.084, 11.178, 4.24], [1.472, 11.38, 5.87], [7.059, 0.665, 0.563], [4.353, 3.44, 7.705], [11.152, 6.63, 7.083], [6.871, 2.81, 11.393], [4.493, 8.592, 0.701], [8.671, 0.999, 4.275], [12.488, 2.857, 3.186], [13.12, 6.31, 3.755], [5.899, 0.565, 8.975], [4.52, 12.002, 0.391], [6.388, 5.924, 13.33], [2.841, 6.608, 8.597], [0.347, 9.423, 1.562], [7.593, 3.635, 7.904], [4.019, 1.279, 12.038], [0.386, 8.645, 7.255], [4.517, 9.499, 3.888], [4.897, 11.972, 6.018], [8.619, 6.225, 5.164], [9.284, 1.273, 9.618], [7.461, 7.895, 2.566], [6.041, 7.501, 8.842], [1.814, 0.58, 1.261], [7.397, 9.679, 6.003], [2.267, 0.633, 8.038], [2.787, 1.278, 4.897], [12.975, 0.856, 5.785], [6.894, 11.652, 2.94], [2.993, 4.743, 3.116], [5.04, 6.366, 5.633], [1.325, 3.862, 6.819], [12.245, 12.87, 1.717]], "Si": [[2.911, 13.179, 13.059], [1.503, 0.049, 6.117], [9.027, 11.257, 6.081], [8.25, 0.033, 6.178], [10.408, 5.132, 5.65], [0.742, 10.653, 7.801], [5.139, 8.284, 10.701], [1.468, 12.031, 11.684], [12.237, 0.483, 7.748], [5.312, 7.881, 2.554], [6.152, 8.013, 12.848], [8.853, 12.587, 3.234], [6.075, 10.814, 4.707], [2.806, 2.316, 6.776], [8.002, 5.839, 3.134], [5.603, 13.396, 12.61], [11.661, 4.774, 3.582], [4.731, 5.817, 3.59], [13.261, 0.839, 0.449], [2.602, 4.525, 8.411], [7.317, 2.187, 9.448]]}}, "structure_as_vasp_had_left_it": {"cubic_cell_side_angstrom": 13.437, "positions_angstrom": {"Ge": [[12.37, 5.979, 12.302], [12.159, 11.714, 8.472], [8.551, 5.939, 10.674], [13.001, 1.962, 9.587], [3.08, 6.991, 10.876], [3.625, 8.182, 5.893], [10.881, 7.013, 0.651], [8.106, 10.897, 10.77], [6.088, 12.208, 10.551], [4.537, 10.458, 9.749], [9.909, 3.537, 7.469], [2.09, 10.635, 9.802], [12.82, 7.3, 10.287], [8.019, 9.581, 12.929], [13.354, 0.418, 11.504], [11.594, 8.86, 2.265], [10.221, 3.306, 0.156], [10.856, 8.614, 10.698], [5.996, 5.025, 11.193], [11.538, 3.967, 9.365], [9.315, 7.566, 12.285], [10.05, 12.713, 1.186], [1.511, 6.405, 2.191], [1.281, 8.624, 11.039], [0.745, 4.948, 0.161], [11.602, 10.322, 12.231], [10.482, 4.558, 11.482], [10.08, 10.314, 0.719], [5.27, 9.383, 7.559], [5.923, 0.659, 6.51], [9.166, 9.328, 9.151], [3.089, 4.719, 12.002], [8.371, 7.082, 8.387], [9.161, 1.006, 13.177], [9.407, 12.984, 11.166], [13.027, 5.758, 8.349], [0.486, 10.072, 12.876], [9.991, 1.117, 7.392], [10.581, 10.213, 7.456], [11.89, 8.645, 5.86], [9.934, 5.116, 1.882], [11.675, 12.28, 10.827], [12.619, 3.074, 0.92]], "S": [[1.861, 3.712, 10.234], [6.347, 4.493, 3.073], [10.084, 11.183, 4.237], [1.482, 11.391, 5.869], [7.058, 0.669, 0.569], [4.358, 3.442, 7.713], [11.136, 6.645, 7.076], [6.873, 2.803, 11.395], [4.494, 8.596, 0.704], [8.676, 1.0, 4.274], [12.476, 2.855, 3.2], [13.117, 6.299, 3.775], [5.905, 0.565, 8.98], [4.522, 12.01, 0.4], [6.372, 5.92, 13.335], [2.842, 6.605, 8.595], [0.35, 9.422, 1.577], [7.591, 3.629, 7.908], [4.022, 1.277, 12.047], [0.392, 8.652, 7.241], [4.524, 9.509, 3.888], [4.905, 11.986, 6.008], [8.6, 6.218, 5.164], [9.291, 1.277, 9.62], [7.462, 7.898, 2.566], [6.043, 7.507, 8.849], [1.819, 0.583, 1.264], [7.405, 9.688, 5.997], [2.284, 0.628, 8.041], [2.798, 1.283, 4.904], [12.995, 0.865, 5.795], [6.899, 11.658, 2.939], [2.987, 4.772, 3.115], [5.039, 6.369, 5.633], [1.333, 3.856, 6.823], [12.256, 12.871, 1.724]], "Si": [[2.915, 13.184, 13.068], [1.515, 0.053, 6.122], [9.029, 11.265, 6.076], [8.259, 0.035, 6.176], [10.396, 5.141, 5.65], [0.75, 10.656, 7.796], [5.144, 8.284, 10.705], [1.473, 12.033, 11.695], [12.26, 0.497, 7.758], [5.316, 7.893, 2.557], [6.146, 8.008, 12.855], [8.855, 12.593, 3.235], [6.082, 10.823, 4.707], [2.817, 2.314, 6.785], [7.993, 5.841, 3.132], [5.606, 13.401, 12.622], [11.653, 4.773, 3.591], [4.73, 5.833, 3.59], [13.269, 0.837, 0.46], [2.605, 4.523, 8.414], [7.322, 2.182, 9.452]]}}, "notes_on_the_results": {"why_null": "Values of tauc_gap_ev that aren't known to be sound are left out. Values of youngs_modulus_gpa, bulk_modulus_gpa and shear_modulus_gpa that aren't known to be sound are left out."}, "run_times": ["melt and quench on a learned NEP in LAMMPS, and an anneal on PET-MAD-S 1.6, 6 runs (100 atoms): 1,451 to 1,481 s each on 4 vCPUs (AMD EPYC).", "r²SCAN+rVV10 relaxation in our DFT code, 6 runs (100 atoms): 87 to 247 s each on 8 vCPUs (Intel Xeon).", "r²SCAN optical spectrum and HSE06 levels in our DFT code, 6 runs (100 atoms): 52 to 123 s each on 16 vCPUs (AMD EPYC, Intel Xeon)."]}